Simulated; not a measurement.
{"formula": "CsMgNiCl6", "space_group": "C2", "property": "magnetic ordering temperature, exchange couplings and magnons", "method": {"name": "r²SCAN+U+rVV10 (U = 2.4 eV on Ni) fit to collinear orders' energies, with a classical Monte Carlo", "program": "The DFT code and UppASD 6.0.2", "known_error": "On oxides and fluorides with a U it was mostly too low, and came within a quarter of the measured ordering temperature for 7 of 9 in our first test but only 1 of 11 in a second, where it gave 0.1 to 2 times the measured one, and it was far too high for a ferromagnetic iodide."}, "notes": ["The couplings are from the energies of collinear orders, with the relaxed crystal held. 12 runs were made, in cells of up to 36 atoms. The k-meshes have 18 to 45 points.", "The Curie–Weiss temperature is much rougher than an ordering temperature, and can have the wrong sign where couplings compete.", "With the same couplings, quantum spins S would have mean-field and Curie–Weiss temperatures (S + 1)/S times as large as these classical ones.", "With a U the couplings and magnons may still be too strong. Classical spins order too low, which can hide that in the temperature.", "The remaining notes are on the crystal's structure and ground state.", "In our tests on five chlorides and bromides, the gap in r²SCAN with a U was up to 1.5 eV too narrow.", "r²SCAN+U+rVV10 can choose the wrong magnetic order, or give one to a crystal that really has none."], "caution": "Some of these results are doubtful; see the notes after them.", "values": {"neel_temperature_K": null}, "structure": {"cell": {"a": 6.404, "b": 10.414, "c": 7.811, "beta": 92.91}, "sites": [["Cs", "2a", 0, 0, 0], ["Mg", "2b", 0, 0.6674, 0.5], ["Ni", "2b", 0, 0.3214, 0.5], ["Cl", "4c", 0.1397, 0.4777, 0.6678], ["Cl", "4c", 0.1733, 0.1734, 0.6647], ["Cl", "4c", 0.2009, 0.8077, 0.692]], "relaxed_in": "r²SCAN+U+rVV10 (U = 2.4 eV on Ni)", "starting_structure": "a calculated one from the Alexandria database"}, "ground_state": {"method": "r²SCAN+U+rVV10", "program": "dft", "energy_above_hull_meV_per_atom": 121, "magnetic_order": "antiferromagnetic"}, "notes_on_the_results": {"notes": ["The fit is too poor for any of the figures below to be given as a value. Such a misfit comes from couplings of more than two spins, from orbitals that are filled differently in different orders, or from longer couplings than could be fitted.", "They are fitted to E = −Σ J e·e over pairs of unit vectors, so a positive J favours parallel spins. There are 3 couplings, out to 7.8 Å, which take in those of longer bonds. Of the couplings, 2 are too small to tell from none, and taken as none. The fit misses the energies by 0.20 meV per spin, where those energies span 1.5 meV per spin. The spins are Ni 1.0 μB, by the orders' net moments.", "The chief couplings in meV, each with the first atom's number of such neighbours and how their spins lie: Ni–Ni −0.32 (4 at 6.11 Å, opposed).", "All of one atom's couplings add up to: Ni +1.28 meV. In such a sum each counts as positive where it favours this order. In the model, parallel spins lie 1.3 meV per spin above this order, with the structure held.", "In the model this order is stable against every small turn, so no spiral, canting or other order lies lower.", "In a classical Monte Carlo (UppASD) it orders at 2.1 K, against 4.9 K in mean field. In one direction its order has next to no stiffness, since its layers or chains are hardly coupled or since couplings cancel, and a lone layer or chain of such spins never quite orders. So the Monte Carlo's figure is only an estimate: the temperature at which the order spreads across the finite sample that was simulated, or across one of its layers. Whether and where the real crystal orders would depend on its anisotropy and on quantum fluctuations, which are left out. The Curie–Weiss temperature is −4.9 K for these classical spins.", "Magnons, by UppASD's linear spin-wave theory without anisotropy: their band is 2.6 meV wide, and long waves travel at 2.0 km/s in the fastest direction. The long waves' speed in the slowest direction couldn't be settled."]}, "run_times": {"this_property": ["r²SCAN+U+rVV10 single point, 12 runs (spin-polarised): from 17 s (18 atoms, 42 k-points) to 50 s (36 atoms, 18 k-points) on 16 vCPUs (Intel Xeon), summing to 5.9 min.", "UppASD, classical Heisenberg Monte Carlo temperature scan with the model's ground state and spin waves (2 spins and 4 couplings per cell, supercells of some thousands of spins): 30 s on 16 vCPUs (AMD EPYC).", "Together these used 1.7 vCPU-hours."]}}